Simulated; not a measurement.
{"formula": "HgVS2", "space_group": "Pmc2_1", "property": "relaxed structure and formation energy", "method": {"name": "r²SCAN", "program": "dft", "known_error": "On layered and molecular crystals in our tests, it missed measured formation enthalpies by 0.09 eV per atom on average, and without dispersion forces made volumes 4% too large. Its competing phases and elements may have used any of our builds. Put on one zero, their energies agreed within 0.13 meV per atom in nine of ten, but about one magnetic run in fifty ended in another state."}, "notes": ["A learned potential took the relaxation's first steps, and DFT finished it. No distortion of lower symmetry was looked for, except any that an order of spins or orbitals brings, so the crystal may be unstable against one.", "The values with spin–orbit coupling rest on a further run, with no atom moved and the spins started along c. All the others leave it out.", "The hull is built from a list of measured and predicted phases of these elements, in the same method. Most of those were relaxed by a learned potential and then loosely by DFT, which in a few left the potential's cell as it was.", "In our tests the cohesive energies of 22 transition metals missed by 0.4 eV per atom on average, and a compound carries its elements' errors in proportion.", "The states at the Fermi level are averaged over about 0.1 eV.", "Our list of phases has no other structure of this formula, so none was compared.", "Without a U, r²SCAN can turn an insulating sulfide or selenide with moments into a metal, as r²SCAN did GaV₄S₈ in our tests, though most such metals had no gap in HSE06 either.", "r²SCAN can give a metal moments that are too large, or that the real one lacks, and can choose the wrong order."], "caution": "Some of these results are doubtful; see the notes after them.", "structure": {"cell": {"a": 9.173, "b": 3.2, "c": 5.57}, "sites": [["Hg", "2a", 0, 0.0135, 0], ["V", "2b", 0.5, 0.2484, 0.3128], ["S", "4c", 0.3408, 0.2523, 0.9784]], "relaxed_in": "r²SCAN", "before_relaxation": {"source": "a calculated one from the Alexandria database", "space_group": "Pmc2_1", "cell": {"a": 9.19, "b": 3.192, "c": 5.576}, "sites": [["Hg", "2a", 0, 0.0361, 0], ["V", "2b", 0.5, 0.2491, 0.3137], ["S", "4c", 0.3404, 0.2512, 0.9808]]}}, "values": {"formation_energy_eV_per_atom": -0.804, "energy_above_hull_meV_per_atom": 36, "cohesive_energy_eV_per_atom": 3.57, "band_gap_eV": 0.0, "states_at_fermi_level_per_eV_per_atom": 0.18, "unenhanced_sommerfeld_coefficient_mJ_per_K2_per_mol_of_atoms": 0.42, "density_g_per_cm3": 6.41, "volume_Å3_per_atom": 20.44, "magnetic_order": "antiferromagnetic", "kind_of_order_is_decided_in_this_method": true, "net_moment_μB_per_formula_unit": 0.0, "formation_energy_with_spin_orbit_eV_per_atom": -0.801, "band_gap_with_spin_orbit_eV": 0.0, "states_at_fermi_level_with_spin_orbit_per_eV_per_atom": 0.18, "dimensions_of_bonding": 2, "is_polar": true, "nearest_neighbours_Å": {"V–S": 2.35, "Hg–Hg": 2.79}, "neighbours": {"Hg": "4 Hg (2 at 2.79 and 2 at 3.20 Å, the nearest two 176° apart) and 2 S at 3.22 Å", "V": "6 S (2 at 2.35, 2 at 2.36 and 2 at 2.37 Å) and 6 V (2 at 3.20, 2 at 3.21 and 2 at 3.22 Å) [VS₆ trigonal prism]", "S": "3 V (1 at 2.35, 1 at 2.36 and 1 at 2.37 Å) and 1 Hg at 3.22 Å"}, "lowest_mixture_of_other_formulas": [{"formula": "V3S4", "space_group": "C2/m", "share_of_atoms": 0.583, "formation_energy_eV_per_atom": -1.304, "structure_is_from": "the Materials Project"}, {"formula": "HgS", "space_group": "P3_221", "share_of_atoms": 0.333, "formation_energy_eV_per_atom": -0.24, "structure_is_from": "the Materials Project"}, {"formula": "Hg", "share_of_atoms": 0.083}], "energy_above_that_mixture_meV_per_atom": 36}, "notes_on_the_results": {"notes": ["Through its 6 S, V shares edges with 6 V. That count leaves out Hg.", "The strongest bonds, judged by their lengths, form layers, and the shortest contact between those is Hg–S at 3.22 Å.", "The formation energy is relative to solid Hg, bcc V and orthorhombic S₈.", "The relaxed crystal is itself among the listed phases, one from Alexandria.", "In its magnetic order, a distortion shifts atoms by up to 0.01 Å, which is averaged out in the structure that is given.", "It has no gap, as the valence and conduction bands overlap, by at least 0.46 eV.", "With spin–orbit coupling it has no gap, as the valence and conduction bands overlap by at least 0.47 eV. Without it there is none, as they overlap by at least 0.46 eV. The two overlaps come from different k-points, so a change in them needn't all be the coupling's."]}, "run_times": {"relaxation_and_ground_state": ["The learned potential PET-OMat, first guess at the structure, which DFT may not use (8 atoms): 12 s on 4 vCPUs (AMD EPYC).", "r²SCAN single point, 5 runs (8 atoms): from 13 s (60 k-points, spin-polarised) to 42 s (360 k-points, spin-polarised, light settings) on 4 vCPUs (Intel Xeon), summing to 2.3 min.", "r²SCAN single point, 14 runs (spin-polarised, light settings): from 12 s (16 atoms, 144 k-points) to 64 s (32 atoms, 72 k-points) on 16 vCPUs (Intel Xeon), summing to 5.6 min.", "r²SCAN relaxation, 7 runs (spin-polarised): from 40 s (8 atoms, 240 k-points, 8 steps) to 3.2 min (16 atoms, 112 k-points, 7 steps) on 16 vCPUs (Intel Xeon), summing to 10 min.", "r²SCAN single point with band energies, 3 runs (16 atoms, 264 k-points, spin-polarised): from 48 s (bands at 42 k-points) to 1.9 min (bands at 216 k-points) on 16 vCPUs (Intel Xeon), summing to 3.7 min.", "r²SCAN single point with density of states (16 atoms, 81 k-points, 648-point k-mesh for the density of states, spin-polarised): 43 s on 16 vCPUs (Intel Xeon).", "r²SCAN+SOC single point with density of states (16 atoms, 81 k-points, 648-point k-mesh for the density of states): 2.7 min on 16 vCPUs (Intel Xeon).", "r²SCAN+SOC single point with band energies (16 atoms, 81 k-points, bands at 13 k-points): 2.9 min on 16 vCPUs (Intel Xeon).", "Together these used 7.0 vCPU-hours."]}}